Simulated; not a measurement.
{"formula": "CeO2", "space_group": "Fm-3m", "property": "a first look at the mean thermal expansion and, from orthorhombic up, each axis's", "method": {"name": "quasi-harmonic phonons in a learned potential, starting from the crystal as relaxed in r²SCAN", "program": "the learned potential PET-OMat", "settings": {"potential": "PET-OMat"}, "run_in": "PET-OMat", "by_quantity": ["bulk modulus: PET-OMat, Reuss's bound at 300 K, on a structure that the potential relaxed and DFT didn't", "Grüneisen parameter, linear thermal expansion: PET-OMat, quasi-harmonic to first order, on a structure that the potential relaxed and DFT didn't, at 300 K", "heat capacity: PET-OMat, quasi-harmonic to first order, at constant pressure, on a structure that the potential relaxed and DFT didn't, at 300 K", "mean linear thermal expansion: PET-OMat, quasi-harmonic to first order, on a structure that the potential relaxed and DFT didn't"], "in_general": "The potential, not DFT, relaxes the crystal, whose phonons are calculated with it pulled and pushed. Grüneisen's relation gives the expansion, at the volume of 0 K. A potential's phonons can change erratically with strain. Which axis expands most is often wrong. The potential gives the forces and stresses. Our own scripts relax the crystal and take its compliance and force constants by finite differences, phonopy interpolates those, and the scripts sum over the modes.", "caveats": ["This first-order formula was chosen here over the full quasi-harmonic one because it matched measured expansions better, and this crystal may have been among those compared."]}, "notes": ["Thermal expansion, quasi-harmonic to first order, in the learned potential PET-OMat, which learned PBE. The potential itself relaxed the crystal, to 13.59 Å³ per atom, and every value here is for that structure, which DFT didn't relax. The phonons are on a dense mesh, with the crystal pulled and pushed a little. It leaves out electrons, spins, defects, melting and other changes of phase, and any anharmonicity beyond the modes' shift with strain."], "structure": {"cell": {"a": 5.438}, "sites": [["Ce", "4a", 0, 0, 0], ["O", "8c", 0.25, 0.25, 0.25]], "relaxed_in": "r²SCAN", "starting_structure": "a measured one from the Crystallography Open Database"}, "values": {"mean_linear_thermal_expansion_at_300_K_by_a_learned_potential_in_10⁻⁶/K": 12.1, "mean_linear_thermal_expansion_from_300_to_1000_K_by_a_learned_potential_in_10⁻⁶/K": 13.3, "mean_Grüneisen_parameter_at_300_K_by_a_learned_potential": 2.41, "thermal_pressure_coefficient_at_300_K_by_a_learned_potential_in_MPa/K": 6.15, "Reuss_bulk_modulus_at_300_K_by_a_learned_potential_in_GPa": "164.7 (and 173.8 at 0 K without vibrations)", "heat_capacity_at_constant_pressure_at_300_K_by_a_learned_potential_in_J/(K·mol_of_atoms)": 21.6, "thermal_expansion_along_a_at_300_K_by_a_learned_potential_in_10⁻⁶/K": 12.1, "thermal_expansion_along_b_at_300_K_by_a_learned_potential_in_10⁻⁶/K": 12.1, "thermal_expansion_along_c_at_300_K_by_a_learned_potential_in_10⁻⁶/K": 12.1}, "notes_on_the_results": {"notes": ["At 300 K the mean linear coefficient is 12.1 × 10⁻⁶/K. The mean coefficient is 6.2 at 100 K, 10.5 at 200 K, 12.8 at 400 K, 13.2 at 500 K, 13.5 at 700 K, 13.7 at 1000 K and 13.7 at 1300 K, and averages 13.3 from 300 to 1000 K. The modes and the stiffness are kept as at 0 K, so a real crystal's coefficient usually rises further when hot.", "At 300 K the coefficient is the mean Grüneisen parameter, 2.41, times the heat capacity, 2.55 J/(K cm³), over three times the bulk modulus, 169.1 GPa by Reuss's bound, all at the volume that zero-point motion gives at 0 K. The first two multiply to the thermal pressure coefficient, by which the pressure rises at fixed volume: 6.15 MPa/K.", "The lowest third of the modes, at 134 cm⁻¹ on average and with 84% of their kinetic energy on Ce, have a Grüneisen parameter of 2.82, and add 5.4 × 10⁻⁶/K to the mean coefficient. For the middle third (267 cm⁻¹, 86% on O) those are 2.69 and 4.7, and for the highest (441 cm⁻¹, 98% on O) 1.48 and 2.0.", "Zero-point motion changes the static crystal's volume by +0.73%, and warming to 300 K by a further +0.68%. That takes the bulk modulus from the static crystal's 173.8 GPa to 164.7. The heat capacity at 300 K is 21.1 J/(K·mol of atoms) at constant volume, and 21.6 at constant pressure."]}, "run_times": {"this_calculation": ["The learned potential PET-OMat, relaxation (3 atoms): 10 s on 4 vCPUs (AMD EPYC).", "The learned potential PET-OMat, relaxation, and quasi-harmonic phonons in supercells (3-atom unit cell): 24 s on 4 vCPUs (AMD EPYC).", "Together these used 2.3 vCPU-minutes."]}}